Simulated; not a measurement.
{"formula": "Ag5Au2Al", "space_group": "Pbam", "property": "relaxed structure and formation energy", "method": {"name": "r²SCAN", "program": "dft", "known_error": "On alloys and other crystals with few anions or none in our tests, it missed measured formation enthalpies by 0.05 eV per atom and volumes by 1.5% on average. Its competing phases and elements may have used any of our builds. Put on one zero, their energies agreed within 0.13 meV per atom in nine of ten, but about one magnetic run in fifty ended in another state."}, "notes": ["A learned potential took the relaxation's first steps, and DFT finished it. No distortion of lower symmetry was looked for, except any that an order of spins or orbitals brings, so the crystal may be unstable against one.", "The values with spin–orbit coupling rest on a further run, with no atom moved. All the others leave it out.", "The hull is built from a list of measured and predicted phases of these elements, in the same method. Most of those were relaxed by a learned potential and then loosely by DFT, which in a few left the potential's cell as it was.", "In our tests the cohesive energies of 22 transition metals missed by 0.4 eV per atom on average, and a compound carries its elements' errors in proportion.", "The states at the Fermi level are averaged over about 0.1 eV.", "A label such as Ag1 counts that element's sites, in the structure's order.", "The formation energy is relative to fcc Ag, fcc Au and fcc Al.", "Our list of phases has no other structure of this formula, so none was compared."], "values": {"formation_energy_eV_per_atom": -0.104, "energy_above_hull_meV_per_atom": 32, "cohesive_energy_eV_per_atom": 3.2, "band_gap_eV": 0.0, "states_at_fermi_level_per_eV_per_atom": 0.25, "unenhanced_sommerfeld_coefficient_mJ_per_K2_per_mol_of_atoms": 0.59, "density_g_per_cm3": 11.72, "volume_Å3_per_atom": 17.01, "magnetic_order": "none", "formation_energy_with_spin_orbit_eV_per_atom": -0.107, "band_gap_with_spin_orbit_eV": 0.0, "states_at_fermi_level_with_spin_orbit_per_eV_per_atom": 0.25, "dimensions_of_bonding": 3, "is_polar": false, "nearest_neighbours_Å": {"Au–Al": 2.71, "Ag–Ag": 2.82}, "neighbours": {"Ag1": "6 Ag (4 at 2.82 and 2 at 2.95 Å), 2 Al at 2.91 Å and 4 Au at 2.92 Å [cuboctahedron]", "Ag2": "7 Ag at 2.82 to 2.95 Å, 1 Al at 2.88 Å and 4 Au (2 at 2.92 and 2 at 2.97 Å) [cuboctahedron]", "Ag3": "6 Ag (4 at 2.82 and 2 at 2.87 Å), 4 Au at 2.87 to 2.98 Å and 2 Al at 3.00 Å [cuboctahedron]", "Au": "2 Al at 2.71 Å and 10 Ag at 2.87 to 2.98 Å [cuboctahedron]", "Al": "4 Au at 2.71 Å and 8 Ag (2 at 2.88, 2 at 2.91 and 4 at 3.00 Å) [cuboctahedron]"}, "shortest_distances_of_other_pairs_Å": {"Au–Au": 3.64}, "lowest_mixture_of_other_formulas": [{"formula": "Ag3Au", "space_group": "Pm-3m", "share_of_atoms": 0.7, "formation_energy_eV_per_atom": -0.059, "structure_is_from": "the Materials Project"}, {"formula": "AuAl2", "space_group": "Fm-3m", "share_of_atoms": 0.188, "formation_energy_eV_per_atom": -0.483, "structure_is_from": "the Materials Project"}, {"formula": "Ag8Au", "space_group": "I4/mmm", "share_of_atoms": 0.113, "formation_energy_eV_per_atom": -0.03, "structure_is_from": "Alexandria"}], "energy_above_that_mixture_meV_per_atom": 32}, "structure": {"cell": {"a": 5.823, "b": 11.634, "c": 4.017}, "sites": [["Ag", "2a", 0, 0, 0], ["Ag", "4g", 0.0335, 0.2533, 0], ["Ag", "4h", 0.2192, 0.8694, 0.5], ["Au", "4h", 0.2143, 0.6136, 0.5], ["Al", "2c", 0, 0.5, 0]], "relaxed_in": "r²SCAN", "before_relaxation": {"source": "a calculated one from the Alexandria database", "space_group": "Pbam", "cell": {"a": 5.819, "b": 11.729, "c": 4.115}, "sites": [["Ag", "2a", 0, 0, 0], ["Ag", "4g", 0.0347, 0.2551, 0], ["Ag", "4h", 0.2158, 0.8688, 0.5], ["Au", "4h", 0.2136, 0.6131, 0.5], ["Al", "2c", 0, 0.5, 0]]}}, "notes_on_the_results": {"notes": ["The relaxed crystal is itself among the listed phases, one from Alexandria.", "No lower state came from starting with parallel spins."]}, "run_times": {"relaxation_and_ground_state": ["The learned potential PET-MAD, first guess at the structure, which DFT may not use (16 atoms): 14 s on 4 vCPUs (AMD EPYC).", "r²SCAN single point, 2 runs (16 atoms): 21 s (32 k-points, spin-polarised) and 21 s (150 k-points, light settings) on 4 vCPUs (Intel Xeon 6975P-C).", "r²SCAN single point, 3 runs (16 atoms): from 15 s (324 k-points) to 22 s (150 k-points, spin-polarised, light settings) on 16 vCPUs (Intel Xeon), summing to 55 s.", "r²SCAN relaxation (16 atoms, 140 k-points, 6 steps): 13 s on 16 vCPUs (AMD EPYC).", "r²SCAN relaxation (16 atoms, 324 k-points, 5 steps): 4 s on one H100 GPU.", "r²SCAN single point with band energies (16 atoms, 180 k-points, bands at 156 k-points): 16 s on 16 vCPUs (AMD EPYC).", "r²SCAN single point with density of states (16 atoms, 64 k-points, 512-point k-mesh for the density of states): 23 s on 4 vCPUs (Intel Xeon 6975P-C).", "r²SCAN+SOC single point with density of states (16 atoms, 64 k-points, 512-point k-mesh for the density of states): 56 s on 16 vCPUs (AMD EPYC).", "Together these used 43 vCPU-minutes and 4 s of an H100."]}}